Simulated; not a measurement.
{"formula": "Ta2VTe6", "space_group": "C2/m", "property": "magnetic ground state among collinear orders", "method": {"name": "r²SCAN+rVV10", "program": "dft", "known_error": "On metals of V to Ni other than oxides and halides in our tests, it told rightly whether a magnet has a net moment or is an antiferromagnet in 82 of 96, made strong magnets' net moments 14% too large on average, and gave moments to 13 of 22 that have no magnetic order. Its competing phases and elements may have used any of our builds. Put on one zero, their energies agreed within 0.13 meV per atom in nine of ten, but about one magnetic run in fifty ended in another state."}, "notes": ["The moments are spins alone, and a site's is that within a sphere whose radius is about 0.4 of its atom's shortest bond.", "The values with spin–orbit coupling rest on a further run, with no atom moved and the spins started along c. All the others leave it out.", "Plain r²SCAN's moments in the antiferromagnetic metals that we tested were about right where the measured ones are large, but 1 to 2 μB too high where those are about 2 μB or less. Plain r²SCAN also gives moments, small or large, to many metals that have no magnetic order."], "caution": "Some of these results are doubtful; see the notes after them.", "structure": {"cell": {"a": 14.99, "b": 3.727, "c": 9.431, "beta": 109.83}, "sites": [["Ta", "4i", 0.3489, 0, 0.7008], ["V", "2a", 0, 0, 0], ["Te", "4i", 0.0159, 0, 0.3028], ["Te", "4i", 0.3007, 0, 0.3724], ["Te", "4i", 0.3579, 0, 0.9858]], "relaxed_in": "r²SCAN+rVV10", "starting_structure": "a calculated one from the Open Quantum Materials Database"}, "values": {"magnetic_order": "antiferromagnetic", "kind_of_order_is_decided_in_this_method": true, "net_moment_μB_per_formula_unit": 0.0, "site_moments_μB": {"V": [2.12, -2.12]}, "with_spin_orbit": {"sizes_of_spin_moments_μB": {"V": 2.13}}, "without_it_on_the_same_k_points": {"sizes_of_spin_moments_μB": {"V": 2.12}}, "list_of_orders": [{"order": "spins opposed in all of the V–V pairs at 3.76 Å, half at 7.76 Å and all at 9.41 Å", "energy_meV_per_magnetic_atom": -17.5}, {"order": "spins opposed in all of the V–V pairs at 3.76 Å, half at 7.76 Å and half at 9.41 Å", "energy_meV_per_magnetic_atom": -17.1}, {"order": "the ground state's order (spins opposed in all of the V–V pairs at 3.76 Å, half at 7.76 Å and none at 9.41 Å)", "energy_meV_per_magnetic_atom": -13.3}, {"order": "spins opposed in none of the V–V pairs at 3.76 Å, all at 7.76 Å and all at 9.41 Å", "energy_meV_per_magnetic_atom": -6.0}, {"order": "parallel spins", "energy_meV_per_magnetic_atom": 0}]}, "ground_state": {"method": "r²SCAN+rVV10", "program": "dft", "energy_above_hull_meV_per_atom": 27}, "notes_on_the_results": {"notes": ["By their coarse meshes of k-points, the list's energies can be several meV off.", "Spins are opposed in all of the V–V pairs at 3.73 Å. The spins form alternating (110) layers, 3.6 Å apart.", "This is the lowest state found from eight collinear starts. The list's distances and energies, per V, are from rougher runs with fewer k-points, on the structure relaxed from parallel spins. With the two compared states relaxed and with the full k-points, this state lies 44 meV per V below parallel spins. The order that is lowest in the list ends 1.3 meV per V above this one. The list leaves out further states, from +9.4 up.", "This order ends lower than in the list, after a relaxation that strains the crystal by up to 1.2% and shifts atoms by up to 0.12 Å."]}}